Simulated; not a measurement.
{"formula": "Pb2MgTeO8", "space_group": "Cmmm", "property": "relaxed structure and formation energy", "method": {"name": "r²SCAN", "program": "dft", "known_error": "On oxides and halides in our tests, it missed measured formation enthalpies by 0.07 eV per atom and volumes by 1% on average. Its competing phases and elements may have used any of our builds. Put on one zero, their energies agreed within 0.13 meV per atom in nine of ten, but about one magnetic run in fifty ended in another state."}, "notes": ["A learned potential took the relaxation's first steps, and DFT finished it. No distortion of lower symmetry was looked for, except any that an order of spins or orbitals brings, so the crystal may be unstable against one.", "The values with spin–orbit coupling rest on a further run, with no atom moved. All the others leave it out. In our tests on four compounds of Pb, formation energies lay 0.12 eV per atom below measured enthalpies on average without the coupling, and 0.03 below with it.", "The hull is built from a list of measured and predicted phases of these elements, in the same method. Most of those were relaxed by a learned potential and then loosely by DFT, which in a few left the potential's cell as it was.", "Without spin–orbit coupling, which lowers free atoms of Tl, Pb, Bi and Po, the cohesive energy is too high.", "A label such as O1 counts that element's sites, in the structure's order.", "The formation energy is relative to fcc Pb, hcp Mg, trigonal Te and O₂ molecules.", "Our list of phases has no other structure of this formula, so none was compared."], "caution": "Some of these results are doubtful; see the notes after them.", "values": {"formation_energy_eV_per_atom": -1.344, "energy_above_hull_meV_per_atom": 32, "cohesive_energy_eV_per_atom": 4.04, "band_gap_eV": 0.47, "gap_is_direct": true, "least_direct_gap_eV": 0.47, "density_g_per_cm3": 7.61, "volume_Å3_per_atom": 12.63, "magnetic_order": "none", "formation_energy_with_spin_orbit_eV_per_atom": -1.296, "band_gap_with_spin_orbit_eV": 0.5, "least_direct_gap_with_spin_orbit_eV": 0.5, "dimensions_of_bonding": 3, "is_polar": false, "nearest_neighbours_Å": {"Te–O": 1.92, "Mg–O": 2.01, "Pb–O": 2.11}, "neighbours": {"Pb": "6 O (2 at 2.11, 2 at 2.19 and 2 at 2.20 Å) [PbO₆ octahedron, angles 81 to 98°]", "Mg": "6 O (2 at 2.01 and 4 at 2.18 Å) [MgO₆ octahedron, angles 70 to 110°]", "Te": "6 O (4 at 1.92 and 2 at 1.97 Å) [TeO₆ octahedron, angles 81 to 99°]", "O1": "1 Mg at 2.01 Å and 2 Pb at 2.11 Å", "O2": "1 Te at 1.97 Å and 2 Pb at 2.19 Å", "O3": "1 Te at 1.92 Å, 1 Mg at 2.18 Å and 1 Pb at 2.20 Å"}, "shortest_distances_of_other_pairs_Å": {"Pb–Pb": 3.18, "Pb–Mg": 3.75}, "lowest_mixture_of_other_formulas": [{"formula": "Pb2TeO6", "space_group": "P-31c", "share_of_atoms": 0.5, "formation_energy_eV_per_atom": -1.129, "structure_is_by_analogy": true}, {"formula": "Mg3TeO6", "space_group": "R-3", "share_of_atoms": 0.278, "formation_energy_eV_per_atom": -2.336, "structure_is_from": "the Materials Project"}, {"formula": "PbO2", "space_group": "P4_2/mnm", "share_of_atoms": 0.167, "formation_energy_eV_per_atom": -0.964, "structure_is_from": "the Materials Project"}, {"formula": "O2", "space_group": "C2/m", "share_of_atoms": 0.056, "formation_energy_eV_per_atom": -0.028, "structure_is_from": "the Materials Project"}], "energy_above_that_mixture_meV_per_atom": 32}, "structure": {"cell": {"a": 6.782, "b": 6.861, "c": 6.514}, "sites": [["Pb", "4k", 0, 0, 0.2442], ["Mg", "2b", 0.5, 0, 0], ["Te", "2c", 0.5, 0, 0.5], ["O", "4g", 0.204, 0, 0], ["O", "4h", 0.21, 0, 0.5], ["O", "8n", 0, 0.3186, 0.275]], "relaxed_in": "r²SCAN", "before_relaxation": {"source": "a calculated one from the Alexandria database", "space_group": "Cmmm", "cell": {"a": 6.893, "b": 6.973, "c": 6.598}, "sites": [["Pb", "4k", 0, 0, 0.2441], ["Mg", "2b", 0.5, 0, 0], ["Te", "2c", 0.5, 0, 0.5], ["O", "4g", 0.2041, 0, 0], ["O", "4h", 0.2099, 0, 0.5], ["O", "8n", 0, 0.3198, 0.2737]]}}, "notes_on_the_results": {"notes": ["With a gap as narrow as this crystal's, r²SCAN can put the wrong valley lowest, as it does in Ge.", "Through its 6 O, Pb shares edges with 2 Pb, and corners with 4 Mg and 4 Te. Through its 6 O, Mg shares edges with 2 Te, and corners with 8 Pb. Through its 6 O, Te shares edges with 2 Mg, and corners with 8 Pb.", "No moments survive from a start with parallel spins.", "The band gap is direct, at Γ.", "Spin–orbit coupling changes the gap by at most a third, and on average narrows the direct gaps by under a third of the least one, so the bands are taken not to be inverted by it.", "In r²SCAN, a gap as narrow as this crystal's is often half the real one, or less."]}, "run_times": {"relaxation_and_ground_state": ["The learned potential PET-MAD, first guess at the structure, which DFT may not use (12 atoms): 10 s on 4 vCPUs (AMD EPYC).", "r²SCAN single point, 3 runs (12 atoms): from 12 s (72 k-points) to 15 s (72 k-points, spin-polarised) on 4 vCPUs (Intel Xeon), summing to 41 s.", "r²SCAN relaxation (12 atoms, 108 k-points, 6 steps): 17 s on 4 vCPUs (Intel Xeon).", "r²SCAN single point with band energies (12 atoms, 150 k-points, bands at 145 k-points): 10 s on 16 vCPUs (Intel Xeon).", "r²SCAN single point with band energies (12 atoms, 150 k-points, bands at 4 k-points): 10 s on 4 vCPUs (Intel Xeon).", "r²SCAN+SOC single point with band energies, 2 runs (12 atoms, 72 k-points): 8 s (bands at 9 k-points) and 15 s (with a search for the band edges over many further k-points) on 16 vCPUs (Intel Xeon).", "Together these used 14 vCPU-minutes."]}}